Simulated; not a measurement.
{"formula": "Nd2S3", "space_group": "Pnma", "property": "relaxed structure and formation energy", "method": {"name": "r²SCAN", "program": "our DFT code", "known_error": "On compounds of trivalent lanthanides with 4f in the core in our tests, it missed measured volumes by 1.5% and five formation enthalpies by 0.1 eV per atom on average. Its competing phases and elements may have used one too. Put on one zero, their energies agreed within 0.13 meV per atom in nine of ten, but about one magnetic run in fifty ended in another state."}, "notes": ["A learned potential took the relaxation's first steps, and DFT finished it. No distortion of lower symmetry was looked for, except any that an order of spins or orbitals brings, so the crystal may be unstable against one.", "The hull is built from a list of measured and predicted phases of these elements, in the same method. Most of those were relaxed by a learned potential and then loosely by DFT, which in a few left the potential's cell as it was.", "A label such as Nd1 counts that element's sites, in the structure's order.", "The formation energy is relative to double hcp Nd and orthorhombic S₈.", "Nd is calculated as trivalent, with its 4f electrons held in the core, so their moment and levels are left out. Its PAW file is pslibrary's, regenerated with an added f projector that was set by agreement with VASP.", "Holding 4f in the core leaves false steps in formation energy from one lanthanide to the next. The energy above the hull mostly cancels these steps. A frozen 4f shell overstates the lanthanides' contraction. In our r²SCAN tests against measured cells, insulators' volumes were typically 2% too large with Pr or Nd and 1 to 2% too small with Dy to Tm, against 0.5% too large with Y, La or Lu."], "values": {"formation_energy_eV_per_atom": -2.389, "energy_above_hull_meV_per_atom": 0, "band_gap_eV": 1.09, "gap_is_direct": true, "least_direct_gap_eV": 1.09, "density_g_per_cm3": 5.35, "volume_Å3_per_atom": 23.9, "magnetic_order_without_4f_moments": "none", "dimensions_of_bonding": 3, "is_polar": false, "nearest_neighbours_Å": {"Nd–S": 2.83}, "neighbours": {"Nd1": "8 S at 2.83 to 3.13 Å", "Nd2": "7 S at 2.83 to 3.02 Å", "S1": "5 Nd at 2.83 to 3.13 Å", "S2": "5 Nd (2 at 2.83, 1 at 2.88 and 2 at 2.99 Å)", "S3": "5 Nd (2 at 2.87 and 3 at 2.96 Å)"}, "shortest_distances_of_other_pairs_Å": {"Nd–Nd": 4.0}, "lowest_mixture_of_other_formulas": [{"formula": "Nd15S22", "space_group": "C2/m", "share_of_atoms": 0.911, "formation_energy_eV_per_atom": -2.359, "structure_is_by_analogy": true}, {"formula": "Nd10S19", "space_group": "P4_2/n", "share_of_atoms": 0.089, "formation_energy_eV_per_atom": -2.095, "structure_is_from": "the Materials Project"}], "energy_above_that_mixture_meV_per_atom": -54}, "measured": ["The measured magnetic order is antiferromagnetic, at low temperature (quoted by the paper “Successive weak-ferromagnetic transitions in α-Sm₂S₃”). The calculation holds the 4f electrons of Nd in the core, and so leaves out their moments.", "The measured Néel temperature is 2.75 K, the upper of two transitions (quoted by the paper “Successive weak-ferromagnetic transitions in α-Sm₂S₃”). The calculation holds the 4f electrons of Nd in the core, and so leaves out their moments.", "A real order can be non-collinear, or repeat over a longer distance than any of the few arrangements that are calculated.", "Measured on Nd2S3 (phase not stated): band gap 2.7 eV.", "Measured on Nd2S3 (γ, Th3P4-defect structure, I-43d): band gap 2.5 eV.", "Measured: density 5.46 g/cm³ (orthorhombic, 298 K).", "Measured: formation enthalpy -1191 kJ/mol, or -2.469 eV/atom (orthorhombic, 298 K).", "Measured: formation enthalpy -1125.5 kJ/mol (orthorhombic, 298 K).", "Measured: formation enthalpy -2.469 eV/atom (orthorhombic, 298 K).", "Measured on Nd2S3 (γ, Th3P4-defect structure, I-43d): optical gap 3.0 eV (approximate, optical absorption)."], "structure": {"cell": {"a": 7.514, "b": 4.055, "c": 15.687}, "sites": [["Nd", "4c", 0.1444, 0.25, 0.2041], ["Nd", "4c", 0.2648, 0.25, 0.956], ["S", "4c", 0.0098, 0.25, 0.3911], ["S", "4c", 0.1466, 0.25, 0.7811], ["S", "4c", 0.374, 0.25, 0.5673]], "relaxed_in": "r²SCAN", "before_relaxation": {"source": "a calculated one from the Materials Project", "space_group": "Pnma", "cell": {"a": 7.512, "b": 4.054, "c": 15.666}, "sites": [["Nd", "4c", 0.1449, 0.25, 0.2043], ["Nd", "4c", 0.2648, 0.25, 0.9558], ["S", "4c", 0.0098, 0.25, 0.3909], ["S", "4c", 0.1461, 0.25, 0.7811], ["S", "4c", 0.3736, 0.25, 0.5672]]}}, "notes_on_the_results": {"notes": ["Through its 8 S, Nd1 shares faces with 5 Nd, edges with 4 Nd, and corners with 9 Nd. Through its 7 S, Nd2 shares a face with 1 Nd, edges with 10 Nd, and corners with 5 Nd.", "Learned potentials relaxed some other structures of this formula and put them higher, and DFT didn't calculate them, so one may still be lower. The nearest are in space groups I-42d and P2_1/m, and are estimated to lie about 20 and 25 meV per atom higher.", "The relaxed crystal is itself among the listed phases, one from the Materials Project, and the Materials Project or the COD lists a sample in its space group.", "No moments survive from a start with parallel spins.", "The band gap is direct, at Γ.", "At its size, the gap in r²SCAN is typically 20 to 40% too narrow, by our tests, and can be under half the real one."]}, "run_times": {"relaxation_and_ground_state": ["The learned potential PET-OMat, first guess at the structure, which DFT may not use (20 atoms): 13 s on 4 vCPUs (AMD EPYC).", "Our DFT code, r²SCAN single point, 2 runs (20 atoms): 22 s (24 k-points, spin-polarised) and 25 s (80 k-points) on 4 vCPUs (AMD EPYC).", "Our DFT code, r²SCAN relaxation (20 atoms, 24 k-points, 6 steps): 11 s on 16 vCPUs (AMD EPYC).", "Our DFT code, r²SCAN single point with band energies (20 atoms, 24 k-points, bands at 44 k-points): 10 s on 16 vCPUs (AMD EPYC).", "Our DFT code, r²SCAN single point with band energies, 2 runs (20 atoms, 24 k-points): 14 s (bands at 7 k-points) and 18 s (bands at 15 k-points) on 4 vCPUs (AMD EPYC).", "Together these used 12 vCPU-minutes."]}}